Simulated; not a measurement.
{"formula": "MgSiAsP", "space_group": "Cc", "property": "infrared spectrum", "method": {"name": "r²SCAN, from the harmonic vibrations at Γ and the Born charges", "program": "dft", "known_error": "In our tests of r²SCAN on 200 measured infrared and Raman lines of 41 crystals, half of the frequencies were within 1.6% and nine in ten within 7%, soft ones worst, but no intensity was compared with a measurement."}, "notes": ["By symmetry, the optical modes are 10A′ + 11A″, seen in both Raman and infrared spectra.", "The lines are at their harmonic, transverse frequencies. Stability away from Γ wasn't calculated. Only some are described one by one, mostly the strongest. Intensities are areas, averaged over directions and for a mole of the formula as it's written. A relative one has the largest as 100. Brackets give the direction of the field that is absorbed. Only the main shares of the kinetic energy are given. A line with no motion named may still stretch bonds.", "The remaining notes are on the crystal's structure and ground state.", "The gap in r²SCAN is typically 20 to 30% too narrow, by our tests."], "caution": "Some of these results are doubtful; see the notes after them.", "structure": {"cell": {"a": 8.232, "b": 8.231, "c": 6.595, "beta": 127.79}, "sites": [["Mg", "4a", 0, 0.1316, 0], ["Si", "4a", 0.0119, 0.3803, 0.4997], ["As", "4a", 0.152, 0.1431, 0.7497], ["P", "4a", 0.1127, 0.3967, 0.2502]], "relaxed_in": "r²SCAN", "starting_structure": "a calculated one from the Open Quantum Materials Database"}, "values": {"infrared_active_lines": 21, "strongest_line_cm-1": 470, "its_intensity_km_per_mol": 344, "total_intensity_km_per_mol": 1627, "highest_polar_longitudinal_frequency_cm-1": 498, "lines": [{"frequency_cm-1": 100, "symmetry": "A″ (∥ b)", "relative_intensity": 0, "raman_active": true, "kinetic_energy": "As 63%, Mg 22%"}, {"frequency_cm-1": 272, "symmetry": "A′ (⊥ b)", "relative_intensity": 37, "raman_active": true, "kinetic_energy": "Mg 69%, As 28%"}, {"frequency_cm-1": 280, "symmetry": "A″ (∥ b)", "relative_intensity": 17, "raman_active": true, "kinetic_energy": "Mg 68%, As 25%"}, {"frequency_cm-1": 307, "symmetry": "A′ (⊥ b)", "relative_intensity": 26, "raman_active": true, "kinetic_energy": "Mg 54%, P 26%, Si 19%"}, {"frequency_cm-1": 320, "symmetry": "A″ (∥ b)", "relative_intensity": 24, "raman_active": true, "kinetic_energy": "Mg 54%, P 43%"}, {"frequency_cm-1": 337, "symmetry": "A′ (⊥ b)", "relative_intensity": 32, "raman_active": true, "kinetic_energy": "Mg 49%, P 47%"}, {"frequency_cm-1": 377, "symmetry": "A′ (⊥ b)", "relative_intensity": 69, "raman_active": true, "kinetic_energy": "Si 73%, As 23%", "motion": "stretches Si–As"}, {"frequency_cm-1": 431, "symmetry": "A′ (⊥ b)", "relative_intensity": 39, "raman_active": true, "kinetic_energy": "Si 63%, P 32%", "motion": "stretches Si–P and Si–As"}, {"frequency_cm-1": 455, "symmetry": "A″ (∥ b)", "relative_intensity": 89, "raman_active": true, "kinetic_energy": "Si 59%, P 39%", "motion": "stretches Si–P"}, {"frequency_cm-1": 470, "symmetry": "A′ (⊥ b)", "relative_intensity": 100, "raman_active": true, "kinetic_energy": "P 50%, Si 50%", "motion": "stretches Si–P"}], "all_absorbing_lines_cm-1": [100, 103, 149, 151, 170, 174, 224, 248, 272, 280, 294, 307, 320, 337, 337, 377, 393, 431, 440, 455, 470], "their_relative_intensities": [0, 0, 0, 0, 0, 0, 2, 6, 37, 17, 5, 26, 24, 32, 7, 69, 5, 39, 14, 89, 100]}, "ground_state": {"method": "r²SCAN", "program": "dft", "energy_above_hull_meV_per_atom": 2, "magnetic_order": "none"}, "notes_on_the_results": {"notes": ["The second strongest line, at 455 cm⁻¹, is 89% as strong as the strongest, so a small error could make them change places.", "The Born charges, as means over directions and each element's atoms, are 1.96 for Mg, 2.21 for Si, −1.92 for As and −2.25 for P."]}, "run_times": {"this_property": ["r²SCAN DFPT Γ-point phonons, permittivity and Born charges with their ground state (8 atoms, 80 k-points, 96-point k-mesh for the field's response in a reduced basis): 4.0 min on 16 vCPUs (Intel Xeon)."]}}